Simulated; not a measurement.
{"formula": "La5CuTi2O7S5", "space_group": "Pnma", "property": "refractive index and optical absorption", "method": {"name": "r²SCAN by independent particles, moved to HSE06's gap, without excitons, local fields, phonons or spin–orbit coupling", "program": "dft", "known_error": "In our tests on 54 crystals with direct gaps over 1.2 eV, it missed the refractive index measured below the gap by 3% on average, while Abbe numbers were about a quarter too high, and absorption near the edge was often only half the measured."}, "notes": ["r²SCAN misplaces the f levels of La, so the transitions from or to them are unreliable.", "The onsets share the error of HSE06's gap. In our tests on 25 oxides of early transition metals to which it gave 2 to 4 eV, HSE06 missed the measured gap, mostly an edge of absorption, by 0.4 eV on average, and was usually too wide.", "The remaining notes are on the crystal's structure and ground state.", "r²SCAN puts Cu's and Ag's filled d levels too high, so such a compound's gap is typically 0.8 to 1.5 eV too narrow, and can close."], "values": {"refractive_index_at_long_wavelengths": 2.41, "electronic_permittivity": 5.82, "refractive_index_at_589_nm": 2.58, "refractive_index_at_589_nm_by_polarisation": {"along a": 2.49, "along b": 2.57, "along c": 2.66}, "birefringence_at_long_wavelengths": 0.075, "birefringence_at_589_nm": 0.166, "abbe_number": null, "onset_of_direct_absorption_at_1_per_μm_eV": 2.59, "onset_above_band_gap_eV": 0.15, "onset_of_direct_absorption_at_10_per_μm_eV": 2.67, "direct_absorption_at_589_nm_per_μm": 0, "efficiency_of_an_ideal_solar_cell_0.5_μm_thick_by_direct_absorption_percent": 10.7}, "structure": {"cell": {"a": 19.443, "b": 3.956, "c": 18.247}, "sites": [["La", "4c", 0.0124, 0.25, 0.1222], ["La", "4c", 0.1063, 0.25, 0.4999], ["La", "4c", 0.1953, 0.25, 0.2109], ["La", "4c", 0.318, 0.25, 0.4692], ["La", "4c", 0.4595, 0.25, 0.8029], ["Cu", "4c", 0.3578, 0.25, 0.1452], ["Ti", "4c", 0.1226, 0.25, 0.8267], ["Ti", "4c", 0.3032, 0.25, 0.8852], ["O", "4c", 0.0292, 0.25, 0.8067], ["O", "4c", 0.0737, 0.25, 0.2452], ["O", "4c", 0.2001, 0.25, 0.4021], ["O", "4c", 0.2051, 0.25, 0.8909], ["O", "4c", 0.325, 0.25, 0.7898], ["O", "4c", 0.3798, 0.25, 0.3422], ["O", "4c", 0.3938, 0.25, 0.9224], ["S", "4c", 0.0684, 0.25, 0.9671], ["S", "4c", 0.1722, 0.25, 0.7081], ["S", "4c", 0.2806, 0.25, 0.0457], ["S", "4c", 0.3699, 0.25, 0.6188], ["S", "4c", 0.4684, 0.25, 0.0944]], "relaxed_in": "r²SCAN", "starting_structure": "a measured one from the Crystallography Open Database"}, "ground_state": {"method": "r²SCAN", "program": "dft", "energy_above_hull_meV_per_atom": 0, "magnetic_order": "none"}, "notes_on_the_results": {"notes": ["Every transition is moved up by 0.98 eV, which makes the least direct gap 2.47 eV, as in HSE06. The band gap in HSE06 is 2.44 eV, and without phonons nothing is absorbed between the two.", "The transition across r²SCAN's least direct gap, at Γ, is forbidden or nearly so: its Kane energy 2|p|²/m is under 0.01 eV. The first transition at that point whose mean Kane energy is 1 eV or more lies 1.42 eV higher.", "The polarisations' onsets lie close together: their spread, from where one reaches 1 per μm to where all do, is 0.07 eV.", "Up to 9 eV, the mean ε₂, smoothed by 0.1 eV, has peaks of 1.7 at 2.8 eV, 6.7 at 6.0 eV and 6.9 at 7.9 eV.", "The mean index rises by 0.2843 from 656 to 486 nm, for an Abbe number of 5.5, which doesn't count, since the crystal absorbs at or near those wavelengths.", "Sunlight (AM1.5G) offers 7.0 mA/cm² above the band gap of 2.44 eV, of which a film 500 nm thick on a mirror, with no reflection at its front, absorbs 5.5. With only the radiative loss of a perfect absorber with that gap, a film's efficiency would be 10.7%."]}, "run_times": {"this_property": ["HSE06 single point with band energies (80 atoms, 5 k-points, bands at 1 k-point): 61 s on 32 vCPUs (AMD EPYC).", "r²SCAN single point with independent-particle optics (80 atoms, 20 k-points, 10-point k-mesh for the optics, 897 bands, k·p interpolation between the k-points): 6.1 min on 16 vCPUs (AMD EPYC).", "r²SCAN single point with independent-particle optics (80 atoms, 20 k-points, 1 k-point for the optics, 386 empty bands): 3.2 min on 16 vCPUs (AMD EPYC).", "Together these used 3.0 vCPU-hours."]}}